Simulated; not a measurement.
{"formula": "RhPd2Sb4", "space_group": "C2/m", "property": "plasma frequency and Fermi velocity", "method": {"name": "r²SCAN", "program": "The DFT code and BoltzTraP2 26.3.1", "known_error": "In our tests on 28 metals, its plasma frequencies missed the measured ones by 13% in the median and were mostly too high, most of all in the magnets Fe and FeSn, at 1.7 and 2.6 times the measured."}, "notes": ["BoltzTraP2 interpolated the bands from 1130 irreducible k-points. The sums over the Fermi surface are at 300 K, without spin–orbit coupling. The plasma frequency is Drude's, unscreened. All electrons are taken to have one mean free path λ, which isn't calculated. Correlations that make electrons heavier are left out."], "structure": {"cell": {"a": 12.598, "b": 4.057, "c": 6.786, "beta": 119.71}, "sites": [["Rh", "2a", 0, 0, 0], ["Pd", "4i", 0.2647, 0, 0.2849], ["Sb", "4i", 0.106, 0, 0.4533], ["Sb", "4i", 0.3699, 0, 0.023]], "relaxed_in": "r²SCAN", "starting_structure": "a calculated one from the Alexandria database"}, "values": {"plasma_frequency_eV": 4.86, "rms_fermi_velocity_1e5_m_per_s": 7.27, "resistivity_times_mean_free_path_1e-16_ohm_m2": 16.4, "lowest_plasma_frequency_eV": 3.57, "highest_plasma_frequency_eV": 6.3, "resistivity_times_mean_free_path_along_best_axis_1e-16_ohm_m2": 10.5, "resistivity_times_mean_free_path_along_worst_axis_1e-16_ohm_m2": 28.7}, "ground_state": {"method": "r²SCAN", "program": "dft", "energy_above_hull_meV_per_atom": 50, "magnetic_order": "none"}, "notes_on_the_results": {"notes": ["The plasma frequency is 6.30 eV along b, 4.29 at 5° from c and 3.57 at 5° from the normal to the bc plane, with a root mean square of 4.86. On their own k-mesh, these sums have 0.37 states per eV and atom at the Fermi level.", "The resistivity times λ is 10.5 × 10⁻¹⁶ Ω m² along b, 18.9 at 5° from c and 28.7 at 5° from the normal to the bc plane, with a harmonic mean of 16.4."]}, "run_times": {"this_property": ["r²SCAN single point with band energies, 5 runs (7 atoms, 300 k-points): from 9 s (bands at 153 k-points) to 24 s (bands at 1,130 k-points) on 16 vCPUs (AMD EPYC), summing to 76 s.", "BoltzTraP2, band interpolation and Boltzmann transport, 3 runs (7 atoms, 4 bands): from 6 s (414 irreducible k-points) to 12 s (1,130 irreducible k-points) on 4 vCPUs (AMD EPYC), summing to 25 s.", "Together these used 22 vCPU-minutes."]}}